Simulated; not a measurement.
{"formula": "Ni2PaO6", "space_group": "C2/m", "property": "band gap", "method": {"name": "HSE06, without phonons or spin–orbit coupling", "program": "dft"}, "notes": ["HSE06 exaggerates a metal's splitting of the spins, and can make a half-metal of one that really has no such gap, or no moments.", "The calculation keeps the crystal's symmetry, so it could miss a gap that needs orbitals or charges to order, or atoms to pair.", "The remaining notes are on the crystal's structure and ground state.", "Few compounds of Pa have been made, so a missing competing phase is likelier than usual.", "r²SCAN+U can choose the wrong magnetic order, or give one to a crystal that really has none."], "caution": "Some of these results are doubtful; see the notes after them.", "structure": {"cell": {"a": 9.49, "b": 3.804, "c": 6.616, "beta": 120.84}, "sites": [["Ni", "4i", 0.1707, 0, 0.581], ["Pa", "2a", 0, 0, 0], ["O", "4i", 0.0313, 0, 0.704], ["O", "4i", 0.2817, 0, 0.4119], ["O", "4i", 0.3501, 0, 0.8825]], "relaxed_in": "r²SCAN+U (U = 2.4 eV on Ni)", "starting_structure": "a calculated one from the Alexandria database"}, "values": {"band_gap_eV": 0.0, "gap_of_one_spin_eV": 3.18, "sizes_of_the_largest_moments_within_atomic_spheres_μB": {"Ni": 0.69, "O": 0.13}}, "ground_state": {"method": "r²SCAN+U", "program": "dft", "energy_above_hull_meV_per_atom": 127, "band_gap_eV": 0.0, "band_gap_with_spin_orbit_eV": 0.0, "magnetic_order": "ferromagnetic", "kind_of_order_is_decided_in_this_method": false}, "notes_on_the_results": {"notes": ["It is a half-metal in HSE06: the minority spin has a gap of 3.18 eV, with the Fermi level about 1.2 eV above the gap's lower edge.", "HSE06's state is the lower of two that were found with the d or f orbitals filled differently, by 46 meV per atom.", "In r²SCAN+U it is a half-metal too.", "The remaining notes are on the crystal's structure and ground state.", "The magnetic order is undecided, since the lowest states are too close to rank with confidence.", "The crystal comes out as a metal with its U, which suits insulators: a U favours moments, and an order of charges or orbitals that would open a gap can be missed."], "on_the_method": {"known_error": "In our tests HSE06 and r²SCAN disagreed on which magnets are half-metals, as on Co₂MnSi and Co₂FeSi, and we have no test of one spin's gap against measurement."}}, "run_times": {"this_property": ["HSE06 single point with band energies, 2 runs (9 atoms, 196 k-points, bands at 12 k-points, spin-polarised): 4.5 to 11 min each on 16 vCPUs (Intel Xeon).", "PBEsol+U single point, 7 runs (9 atoms, 30 k-points, spin-polarised): 7 to 45 s each on 4 vCPUs (Intel Xeon), summing to 2.3 min.", "PBEsol+U search for the lowest filling of the orbitals (9 atoms, 30 k-points, spin-polarised, light settings): 45 s on 4 vCPUs (Intel Xeon).", "Together these used 4.3 vCPU-hours."]}}